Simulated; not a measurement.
{"formula": "TbAl4", "space_group": "Imma", "property": "Seebeck coefficient against doping and temperature", "of": {"carriers": "holes"}, "method": {"name": "Boltzmann equation at a constant relaxation time, on r²SCAN's bands with spin–orbit coupling", "program": "VASP 6.6.1 and BoltzTraP2 26.3.1", "known_error": "In our tests on six undoped semimetals at 300 K, it had the wrong sign in four, and missed the measured coefficients by 9 to 177 μV/K. In later tests with our DFT code on ScAs and WSi₂, whose bands overlap by over 1 eV, it had the right signs, and missed their small coefficients by up to 7 μV/K. Our only test on a doped crystal whose bands overlap by over 0.1 eV in r²SCAN was Cu₃SbSe₄, which is really a semiconductor, and there it missed measured coefficients by up to 340 μV/K."}, "notes": ["The bands are VASP's, with its own PAW files, since our DFT code can't give spin–orbit coupling with the PAW files that we made to hold 4f in the core. So their gap without the coupling can differ from the ground state's.", "Each mass is that of one parabolic band with as many holes and the same conductivity or Seebeck coefficient. Those are of the holes alone, and count the undoped crystal's own among them.", "The values without an axis are for grains of all orientations side by side.", "While one sign of carrier conducts, the coefficient depends on how the relaxation time changes with energy, and not on its length. The second set of values has scattering in proportion to the density of states, which in doped crystals missed measurements by more, nearly always falling short, and sometimes had the wrong sign. Among undoped semimetals it had the measured sign in CoSi, NbP, NbAs, TaAs and ScAs, but on r²SCAN's bands not in Fe₂VAl.", "Doping only moves the Fermi level in the static crystal's bands, which is crude at 10²¹ per cm³. Phonon drag and polarons are left out, and whether the crystal can be so doped or so heated isn't calculated.", "The remaining notes are on the crystal's structure and ground state.", "Tb is calculated as trivalent, with its 4f electrons held in the core, so their moment and levels are left out. Its PAW file is pslibrary's, regenerated with an added f projector that was set by agreement with VASP."], "caution": "Some of these results are doubtful; see the notes after them.", "structure": {"cell": {"a": 4.405, "b": 6.258, "c": 13.672}, "sites": [["Tb", "4e", 0, 0.25, 0.3875], ["Al", "4a", 0, 0, 0], ["Al", "4e", 0, 0.25, 0.6134], ["Al", "8h", 0, 0.0366, 0.8019]], "relaxed_in": "r²SCAN", "starting_structure": "a calculated one from the Materials Project"}, "values": {"seebeck_coefficient_microvolt_per_K": null}, "ground_state": {"method": "r²SCAN", "program": "our DFT code", "energy_above_hull_meV_per_atom": 13, "magnetic_order_without_4f_moments": "none"}, "notes_on_the_results": {"notes": ["The interpolation misses further points by about 28 meV and puts a band edge 50 meV beyond every calculated level, which is more than our check allows. So the figures are only a guide, and aren't counted as this crystal's values.", "The undoped crystal's own electrons and holes change the coefficient by 10 μV/K or more up to 10²¹ per cm³ at 300 K, up to 10²¹ at 600 K and up to 10²¹ at 900 K, and the second set's often at heavier doping and lower temperature too. Those values hang on the overlap, and on giving electrons and holes the same relaxation time. r²SCAN can close a real gap.", "The bands have an overlap of 1.16 eV, against an overlap of 1.01 eV without spin–orbit coupling. A narrow gap or an overlap can change much with the method, and these results with it. The 4f electrons of Tb are held in the core. That leaves out their moments, which would scatter the carriers, and their levels, which may lie in the gap and trap them.", "Within 0.3 eV of their top, the valence bands have maxima at a point near k = (0.21, 0.38, 0) (4 valleys), at a point near k = (0, 0.04, 0.37) (2 valleys, 0.16 eV lower), at a point near k = (0.5, 0.38, 0.5) (4 valleys, 0.17 eV lower) and at a point near k = (0, 0.21, 0.38) (4 valleys, 0.28 eV lower). Here k is in the reciprocal axes of the conventional cell. Valleys with a barrier of under 15 meV between them count as one.", "BoltzTraP2 interpolated the bands from 757 k-points that symmetry leaves distinct, and misses further points in and around the overlap by about 28 meV.", "If the real crystal has a gap, even HSE06 may leave it too narrow or closed, since the structure was relaxed without one, which can move the bonds that set it.", "The undoped values hang on the overlap, and the coefficient above all on the assumption that electrons and holes have the same relaxation time. At 300, 600 and 900 K the two sets disagree even in its sign, so the bands alone don't settle it.", "The highest power factor is sought among the dopings of 10¹⁷ to 10²¹ per cm³ that give the coefficient the carriers' own sign, and leave the Fermi level within 0.5 eV of the overlap. At 300, 600 and 900 K it is still rising at one of those limits. At 300, 600 and 900 K its coefficient is under 100 μV/K in size, so the carriers' own conduction of heat would leave a poor thermoelectric."]}, "run_times": {"this_property": ["VASP, r²SCAN single point, 2 runs (10 atoms): 70 s (24 k-points, light settings) and 2.9 min (243 k-points) on 4 vCPUs (AMD EPYC).", "VASP, r²SCAN single point with band energies (10 atoms, 240 k-points, bands at 120 k-points): 2.8 min on 16 vCPUs (AMD EPYC).", "VASP, r²SCAN+SOC single point with band energies, 4 runs (10 atoms, 320 k-points): from 17 min (bands at 42 k-points) to 29 min (bands at 240 k-points) on 16 vCPUs, summing to 94 min.", "BoltzTraP2, band interpolation and Boltzmann transport (10 atoms, 12 bands, 757 irreducible k-points): 25 s on 4 vCPUs (AMD EPYC).", "BoltzTraP2, band interpolation and search for valleys (10 atoms, 12 bands, 757 irreducible k-points): 19 s on 4 vCPUs (AMD EPYC).", "Together these used 26 vCPU-hours."]}}